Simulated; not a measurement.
{"formula": "MgSc2S4", "space_group": "Fd-3m", "property": "surface energy and band edges", "of": {"face": "(1 0 0)", "terminations": ["half a plane of Mg, with 2 S at 1.25 Å beneath it as cut", "half a plane of Mg, with 2 S at 1.25 Å beneath it as cut"]}, "method": {"name": "r²SCAN on a slab, with HSE06 for the band edges that are marked so", "program": "dft", "known_error": "In our tests on ten faces, ionisation energies were on average 0.4 eV off in HSE06 and 0.8 in r²SCAN, and up to 1.1 and 1.7 too low (MgO), and seven faces' affinities 0.3 and 0.4 eV off on average, and up to 0.9 and 1.2; the surface energy is untested."}, "notes": ["The cut leaves half of one plane on each side, and a face that ends in a whole plane can have very different values.", "The cut breaks 7.0 Sc–S (2.59 Å) and 3.5 Mg–S (2.45 Å) bonds per nm², for the two new faces together.", "The slab's two sides end in the same planes, but their atoms may lie differently, so its energy and stress are their means, and any pair of numbers has one for each.", "The slab is bare and stoichiometric. A learned potential (PET-OMat) chose its cut and starting positions, from which r²SCAN relaxed it, with its middle held. A reconstruction may have been missed.", "The remaining notes are on the crystal's structure and ground state.", "The gap in r²SCAN is typically 20 to 30% too narrow, by our tests."], "caution": "Some of these results are doubtful; see the notes after them.", "structure": {"origin_choice": 2, "cell": {"a": 10.663}, "sites": [["Mg", "8a", 0.125, 0.125, 0.125], ["Sc", "16d", 0.5, 0.5, 0.5], ["S", "32e", 0.2577, 0.2577, 0.2577]], "relaxed_in": "r²SCAN", "starting_structure": "a measured one from the Crystallography Open Database", "slab": {"atoms": 84, "thickness_A": 16.0, "surface_cell": {"a": 7.54, "b": 15.08, "gamma": 90.0}}}, "values": {"mean_surface_energy_J_per_m2": 0.59, "ionisation_energy_eV": [5.99, 6.01], "electron_affinity_eV": [3.99, 4.02], "ionisation_energy_hse06_eV": [6.33, 6.35], "electron_affinity_hse06_eV": [3.7, 3.73], "mean_tensile_surface_stress_averaged_over_directions_N_per_m": 1.6, "outer_atoms_move_out_from_slab_middle_A": [{"Mg": -1.6}, {"Mg": -1.63}]}, "ground_state": {"method": "r²SCAN", "program": "dft", "energy_above_hull_meV_per_atom": 0, "magnetic_order": "none"}, "notes_on_the_results": {"notes": ["Relaxing forms new Mg–S bonds of 2.47 Å in place of severed ones.", "It moves Mg atoms by up to 2.6 Å, so the values are of a face that has rearranged, and may no longer end as it was cut."]}, "run_times": {"this_property": ["The learned potential PET-OMat, first guess at the structure, which DFT may not use (14 atoms): 8 s on 4 vCPUs (Intel Xeon).", "The learned potential PET-OMat, screening and relaxations of candidate slabs, 3 runs (at most 128 atoms): from 94 s (1 face) to 5.2 min (8 faces) on 16 vCPUs, summing to 8.6 min.", "r²SCAN single point, 8 runs: from 14 s (56 atoms, 2 k-points, cell with vacuum) to 2.8 min (84 atoms, 32 k-points, cell with vacuum) on 16 vCPUs (AMD EPYC), summing to 7.2 min.", "r²SCAN single point, 5 runs: from 12 s (14 atoms, 42 k-points) to 45 s (42 atoms, 6 k-points, cell with vacuum) on 4 vCPUs (AMD EPYC), summing to 2.3 min.", "r²SCAN single point (28 atoms, 30 k-points): 29 s on 4 vCPUs (Intel Xeon).", "r²SCAN single point (56 atoms, 6 k-points, cell with vacuum): 57 s on 16 vCPUs (AMD EPYC).", "r²SCAN relaxation in a fixed cell (56 atoms, 6 k-points, cell with vacuum, 5 steps): 28 s on 16 vCPUs (AMD EPYC).", "r²SCAN relaxation in a fixed cell, 5 runs (6 k-points, cell with vacuum): from 23 s (42 atoms, 5 steps) to 99 s (84 atoms, 6 steps) on 16 vCPUs (AMD EPYC), summing to 4.5 min.", "r²SCAN single point with band energies, 3 runs (6 k-points, cell with vacuum): from 69 s (70 atoms, bands at 14 k-points) to 2.4 min (84 atoms, bands at 17 k-points) on 16 vCPUs (AMD EPYC), summing to 4.7 min.", "r²SCAN single point with band energies (14 atoms, 3×3×3 k-mesh, bands at 1 k-point): 5 s on 4 vCPUs (AMD EPYC).", "HSE06 single point, 4 runs: from 7 s (14 atoms, 3×3×3 k-mesh) to 63 s (56 atoms, 2 k-points, cell with vacuum) on 16 vCPUs (AMD EPYC), summing to 2.9 min.", "Together these used 8.0 vCPU-hours.", "These runs were for 3 cuts of its faces together."]}}